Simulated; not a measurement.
{"formula": "Sr2CuO2Br2", "space_group": "I4/mmm", "property": "magnetic ground state among collinear orders", "method": {"name": "r²SCAN+rVV10", "program": "dft", "known_error": "On insulators without a U in our tests, it told rightly whether a magnet has a net moment or is an antiferromagnet in 124 of 135, missed measured ordered moments by 0.4 μB on average, and gave an order to 9 of 22 that really have none. Its competing phases and elements may have used one too. Put on one zero, their energies agreed within 0.13 meV per atom in nine of ten, but about one magnetic run in fifty ended in another state."}, "notes": ["The moments are spins alone, and a site's is that within a sphere whose radius is about 0.4 of its atom's shortest bond.", "Without a U, the gap in r²SCAN+rVV10 of a compound with moments on an open d shell can be several times too narrow."], "caution": "Some of these results are doubtful; see the notes after them.", "structure": {"cell": {"a": 3.97, "c": 17.243}, "sites": [["Sr", "4e", 0, 0, 0.4033], ["Cu", "2a", 0, 0, 0], ["O", "4c", 0, 0.5, 0], ["Br", "4e", 0, 0, 0.1776]], "relaxed_in": "r²SCAN+rVV10", "starting_structure": "a calculated one from the Materials Project"}, "values": {"magnetic_order": "antiferromagnetic", "kind_of_order_is_decided_in_this_method": true, "net_moment_μB_per_formula_unit": 0.0, "site_moments_μB": {"Cu": [0.5, -0.5]}, "list_of_orders": [{"order": "the ground state's order (spins opposed in all of the Cu–Cu pairs at 3.96 Å)", "energy_meV_per_magnetic_atom": -77}, {"order": "parallel spins (0.1 μB on Cu)", "energy_meV_per_magnetic_atom": 0}, {"order": "no moments", "energy_meV_per_magnetic_atom": 7.0}]}, "ground_state": {"method": "r²SCAN+rVV10", "program": "dft", "energy_above_hull_meV_per_atom": 0}, "notes_on_the_results": {"notes": ["By their coarse meshes of k-points, the list's energies can be several meV off.", "Spins are opposed in all of the Cu–Cu pairs at 3.97 Å and in none at 5.62 Å. The spins form alternating (110) layers, 2.8 Å apart. The pairs that O bridges at over 140° are Cu–O–Cu at 3.97 Å (180°), all opposed.", "This is the lowest state found from 11 collinear starts. The list's distances and energies, per Cu, are from rougher runs with fewer k-points, on the structure relaxed from parallel spins. With the two compared states relaxed and with the full k-points, this state lies 79 meV per Cu below the state without moments. In the list, the states at 0 and +7.0 are metals."]}}